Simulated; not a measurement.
{"formula": "C13H13NO3", "space_group": "P-1", "property": "relaxed structure and formation energy", "method": {"name": "r²SCAN+rVV10", "program": "dft", "known_error": "On molecular and organic crystals with hydrogen in our tests, none with a Hubbard U, it put 14 formation energies 0.1 eV per atom below their measured enthalpies, and made volumes 5% too small, on average. Its competing phases and elements may have used any of our builds. Put on one zero, their energies agreed within 0.13 meV per atom in nine of ten, but about one magnetic run in fifty ended in another state."}, "notes": ["The hull is built from a list of measured and predicted phases of these elements, in the same method. Most of those were relaxed by a learned potential and then loosely by DFT, which in a few left the potential's cell as it was.", "The formation energy leaves out zero-point energy, which matters with so much hydrogen.", "The cohesive energy is relative to free atoms, and not to free molecules.", "An organic compound can lie far above the hull and still keep, since its bonds change only over high barriers.", "The groups are judged by their atoms' distances, and leave out bonds to metals.", "A label such as C1 counts that element's sites, in the structure's order.", "The formation energy is relative to graphite, H₂ molecules, O₂ molecules and N₂ molecules.", "Our list of phases has no other structure of this formula, so none was compared.", "In a crystal of molecules, the gap in r²SCAN+rVV10 was typically 35 to 45% narrower than by G₀W₀ in our tests."], "structure": {"cell": {"a": 7.28, "b": 8.218, "c": 9.97, "alpha": 96.31, "beta": 98.42, "gamma": 114.54}, "sites": [["C", "2i", 0.0225, 0.2546, 0.2641], ["C", "2i", 0.0771, 0.4416, 0.3401], ["C", "2i", 0.1506, 0.875, 0.5501], ["C", "2i", 0.1656, 0.1646, 0.8578], ["C", "2i", 0.1764, 0.0779, 0.7336], ["C", "2i", 0.2653, 0.0436, 0.5245], ["C", "2i", 0.2628, 0.3539, 0.8859], ["C", "2i", 0.2838, 0.1759, 0.6398], ["C", "2i", 0.3033, 0.7887, 0.0879], ["C", "2i", 0.3506, 0.0845, 0.4022], ["C", "2i", 0.3671, 0.4534, 0.7932], ["C", "2i", 0.366, 0.9698, 0.179], ["C", "2i", 0.3791, 0.366, 0.6698], ["H", "2i", 0.0635, 0.5459, 0.6472], ["H", "2i", 0.0844, 0.0899, 0.9297], ["H", "2i", 0.1037, 0.7438, 0.4871], ["H", "2i", 0.1754, 0.4698, 0.4421], ["H", "2i", 0.1602, 0.5403, 0.2805], ["H", "2i", 0.1359, 0.7085, 0.0642], ["H", "2i", 0.2574, 0.4237, 0.9829], ["H", "2i", 0.2954, 0.0503, 0.1326], ["H", "2i", 0.353, 0.8114, -0.0094], ["H", "2i", 0.3769, 0.7121, 0.1364], ["H", "2i", 0.4432, 0.601, 0.8177], ["H", "2i", 0.4616, 0.4435, 0.5993], ["H", "2i", 0.4667, 0.9484, 0.7958], ["O", "2i", 0.0705, 0.2251, 0.1558], ["O", "2i", 0.297, 0.9351, 0.3067], ["O", "2i", 0.4578, 0.2384, 0.3873], ["N", "2i", 0.0944, 0.8911, 0.6759]], "relaxed_in": "r²SCAN+rVV10", "before_relaxation": {"source": "a measured one from the Crystallography Open Database", "space_group": "P-1", "cell": {"a": 7.519, "b": 8.479, "c": 10.187, "alpha": 97.38, "beta": 95.78, "gamma": 114.28}, "sites": [["C", "2i", 0.0038, 0.2371, 0.262], ["C", "2i", 0.0648, 0.4194, 0.3383], ["C", "2i", 0.1579, 0.887, 0.5498], ["C", "2i", 0.1724, 0.1681, 0.855], ["C", "2i", 0.1821, 0.0842, 0.7314], ["C", "2i", 0.2641, 0.0483, 0.5226], ["C", "2i", 0.2636, 0.3498, 0.881], ["C", "2i", 0.2814, 0.1773, 0.6372], ["C", "2i", 0.305, 0.7893, 0.0973], ["C", "2i", 0.3461, 0.0867, 0.3996], ["C", "2i", 0.3606, 0.4446, 0.7886], ["C", "2i", 0.3649, 0.9667, 0.1813], ["C", "2i", 0.3714, 0.3608, 0.6661], ["H", "2i", 0.0509, 0.5623, 0.6503], ["H", "2i", 0.1074, 0.1048, 0.9174], ["H", "2i", 0.1253, 0.7811, 0.4923], ["H", "2i", 0.1392, 0.4336, 0.4248], ["H", "2i", 0.1452, 0.5037, 0.2894], ["H", "2i", 0.1634, 0.7253, 0.0825], ["H", "2i", 0.2598, 0.4102, 0.9629], ["H", "2i", 0.305, 0.0317, 0.1366], ["H", "2i", 0.3492, 0.803, 0.0125], ["H", "2i", 0.3639, 0.7257, 0.1428], ["H", "2i", 0.4196, 0.567, 0.8093], ["H", "2i", 0.4371, 0.4253, 0.6045], ["H", "2i", 0.4924, 0.9667, 0.8045], ["O", "2i", 0.0434, 0.2076, 0.153], ["O", "2i", 0.2984, 0.9408, 0.3089], ["O", "2i", 0.4441, 0.232, 0.3817], ["N", "2i", 0.1045, 0.9021, 0.6759]]}}, "values": {"formation_energy_eV_per_atom": -0.242, "energy_above_hull_meV_per_atom": 172, "cohesive_energy_eV_per_atom": 5.04, "band_gap_eV": 2.98, "gap_is_direct": true, "least_direct_gap_eV": 2.98, "density_g_per_cm3": 1.46, "volume_Å3_per_atom": 8.78, "magnetic_order": "none", "covalent_groups_of_non_metals_per_formula_unit": {"C13H13NO3": 1}, "dimensions_of_bonding": 0, "is_polar": false, "nearest_neighbours_Å": {"C–H": 1.07, "C–O": 1.21, "C–C": 1.36, "C–N": 1.38}, "neighbours": {"C1": "1 O at 1.21 Å, 1 N at 1.41 Å and 1 C at 1.50 Å", "C2 and C9": "3 H at 1.09 Å and 1 C at 1.50 to 1.51 Å", "C3": "1 H at 1.07 Å, 1 C at 1.36 Å and 1 N at 1.38 Å (C–C–N 110°)", "C4, C7, C11 and C13": "1 H at 1.08 Å and 2 C at 1.39 to 1.40 Å (C–C–C 117 to 122°)", "C5": "2 C at 1.39 and 1.41 Å and 1 N at 1.41 Å", "C6 and C8": "3 C at 1.36 to 1.46 Å", "C10": "2 O at 1.22 and 1.34 Å and 1 C at 1.46 Å", "C12": "2 H at 1.09 Å (108° apart), 1 O at 1.45 Å and 1 C at 1.51 Å (O–C–C 108°)", "H1, H2, H3, H4, H5, H6, H7, H8, H9, H10, H11, H12 and H13": "1 C at 1.07 to 1.09 Å", "O1 and O3": "1 C at 1.21 to 1.22 Å", "O2": "2 C at 1.34 and 1.45 Å (115° apart)", "N": "3 C (1 at 1.38 and 2 at 1.41 Å)"}, "lowest_mixture_of_other_formulas": [{"formula": "C", "share_of_atoms": 0.4}, {"formula": "NH3·H2O", "space_group": "Pbca", "share_of_atoms": 0.233, "formation_energy_eV_per_atom": -0.675}, {"formula": "H2O", "space_group": "R-3", "share_of_atoms": 0.2, "formation_energy_eV_per_atom": -1.067, "structure_is_from": "the Materials Project"}, {"formula": "CH4", "space_group": "I-43m", "share_of_atoms": 0.167, "formation_energy_eV_per_atom": -0.258, "structure_is_from": "the Materials Project"}], "energy_above_that_mixture_meV_per_atom": 172}, "measured": ["Measured at an unlisted temperature: a = 7.519 Å, b = 8.479 Å, c = 10.187 Å, α = 97.38°, β = 95.78° and γ = 114.28° (Siddiquee et al., Acta Crystallographica E, 2009; COD 2222560). The relaxed volume is 8.9% smaller. In the measured cell, the relaxed fractional coordinates put every atom but H within 0.20 Å of its measured place, and every H within 0.33 Å. A measured place of H is often rough, above all where it was found with X-rays, which hardly see H and put it too near the atom that it is bonded to."], "notes_on_the_results": {"notes": ["DFT reaches this structure both by itself and after a learned potential has taken the relaxation's first steps. No distortion of lower symmetry was looked for, except any that an order of spins or orbitals brings, so the crystal may be unstable against one.", "Its volume ends 9% smaller than in the measured structure from which it began. The calculation leaves out thermal and zero-point expansion.", "The strongest bonds, judged by their lengths, form separate C₁₃H₁₃O₃N groups, and the shortest contact between those is H–H at 2.26 Å. Between atoms other than H it is C–O at 3.12 Å.", "No moments survive from a start with parallel spins.", "The band gap is direct, at the zone-boundary point k = (0, 0.5, 0). The conduction bands are as low at the zone-boundary point k = (0, 0.5, −0.5), to within 0.01 eV. Here k is in the reciprocal axes of the conventional cell."]}, "run_times": {"relaxation_and_ground_state": ["The learned potential PET-MAD, first guess at the structure, which DFT may not use (60 atoms): 49 s on 4 vCPUs (AMD EPYC).", "r²SCAN+rVV10 single point, 2 runs (60 atoms, 18 k-points, spin-polarised): 11 to 14 s each on 16 vCPUs (AMD EPYC).", "r²SCAN+rVV10 relaxation, 5 runs (60 atoms): from 10 s (18 k-points, 2 steps) to 34 s (18 k-points, 17 steps) on 16 vCPUs (AMD EPYC), summing to 1.8 min.", "r²SCAN+rVV10 single point with band energies, 3 runs (60 atoms, 18 k-points): from 8 s (bands at 45 k-points) to 24 s (bands at 106 k-points) on 16 vCPUs (AMD EPYC), summing to 45 s.", "Together these used 50 vCPU-minutes."]}}